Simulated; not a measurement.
{"formula": "Ti4V2Ga3", "space_group": "C2/m", "property": "plasma frequency and Fermi velocity", "method": {"name": "r²SCAN", "program": "The DFT code and BoltzTraP2 26.3.1", "known_error": "In our tests on 28 metals, its plasma frequencies missed the measured ones by 13% in the median and were mostly too high, most of all in the magnets Fe and FeSn, at 1.7 and 2.6 times the measured."}, "notes": ["BoltzTraP2 interpolated the bands from 432 irreducible k-points. The sums over the Fermi surface are at 300 K, without spin–orbit coupling. The plasma frequency is Drude's, unscreened. All electrons are taken to have one mean free path λ, which isn't calculated. Correlations that make electrons heavier are left out.", "These are the figures of the magnetic order that is given, and can change much with that order."], "caution": "The crystal's structure or ground state is in some doubt; see the notes after the results.", "values": {"plasma_frequency_eV": 1.93, "rms_fermi_velocity_1e5_m_per_s": 1.72, "resistivity_times_mean_free_path_1e-16_ohm_m2": 25.9, "lowest_plasma_frequency_eV": 1.32, "highest_plasma_frequency_eV": 2.68, "resistivity_times_mean_free_path_along_best_axis_1e-16_ohm_m2": 15.4, "resistivity_times_mean_free_path_along_worst_axis_1e-16_ohm_m2": 44.7}, "structure": {"cell": {"a": 13.349, "b": 3.212, "c": 6.994, "beta": 111.32}, "sites": [["Ti", "4i", 0.2062, 0, 0.319], ["Ti", "4i", 0.4585, 0, 0.6665], ["V", "4i", 0.3307, 0, 0.007], ["Ga", "2a", 0, 0, 0], ["Ga", "4i", 0.1325, 0, 0.6685]], "relaxed_in": "r²SCAN", "starting_structure": "a calculated one from the Alexandria database"}, "ground_state": {"method": "r²SCAN", "program": "dft", "energy_above_hull_meV_per_atom": 106, "magnetic_order": "antiferromagnetic"}, "notes_on_the_results": {"notes": ["The plasma frequency is 2.68 eV along b, 1.49 at 10° from the normal to the bc plane and 1.32 at 10° from c, with a root mean square of 1.93. On their own k-mesh, these sums have 0.75 states per eV and atom at the Fermi level.", "The resistivity times λ is 15.4 × 10⁻¹⁶ Ω m² along b, 35.2 at 6° from the normal to the bc plane and 44.7 at 6° from c, with a harmonic mean of 25.9.", "The remaining notes are on the crystal's structure and ground state.", "Only some starts reach its moments, and DFT often gives such a metal moments that the real one lacks, so this one's may not be real."]}, "run_times": {"this_property": ["r²SCAN single point with band energies, 3 runs (9 atoms, 756 k-points, spin-polarised): from 37 s (bands at 144 k-points) to 98 s (bands at 432 k-points) on 16 vCPUs, summing to 3.9 min.", "BoltzTraP2, band interpolation and Boltzmann transport, 2 runs (9 atoms, 14 bands): 4 s (144 irreducible k-points) and 5 s (432 irreducible k-points) on 4 vCPUs (AMD EPYC).", "Together these used 62 vCPU-minutes."]}}